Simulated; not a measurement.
{"formula": "Pd2Au5In4", "space_group": "P2/m", "property": "Bader charges", "method": {"name": "r²SCAN, with Bader's analysis of the density", "program": "our DFT code", "known_error": "In our tests on over 100 crystals, our DFT code's and VASP's mean charges of an element differed by 0.01 e in the median, and by about 0.3 e at most, in perchlorates, where our DFT code's match a calculation with all the electrons."}, "notes": ["Sites are numbered by element in the order of the structure's list, and are given only where an element's atoms differ by 0.05 e or more.", "A Bader charge is not an oxidation state: in a salt it's usually smaller, and in an alloy it also counts how the atoms share the space.", "Our own script averages the atoms' charges, and gives any maximum of the density on a bond between two like atoms of a non-metal or metalloid to those atoms.", "Electrons between the atoms, as in an electride, count as an atom's unless the density has a maximum there.", "The values leave out spin–orbit coupling."], "values": {"mean_charges_e": {"Pd": -0.49, "Au": -0.43, "In": 0.79}, "charges_of_unlike_sites_e": {"Au1": -0.37, "Au2": -0.45, "Au3": -0.45}, "mean_basin_volumes_Å3": {"Pd": 17.4, "Au": 21.4, "In": 16.1}}, "structure": {"cell": {"a": 7.328, "b": 3.061, "c": 9.198, "beta": 92.61}, "sites": [["Pd", "2m", 0.4199, 0, 0.3563], ["Au", "1a", 0, 0, 0], ["Au", "2m", 0.0351, 0, 0.3281], ["Au", "2m", 0.3206, 0, 0.8554], ["In", "2n", 0.2618, 0.5, 0.5722], ["In", "2n", 0.3056, 0.5, 0.1246]], "relaxed_in": "r²SCAN", "starting_structure": "a calculated one from the Alexandria database"}, "ground_state": {"method": "r²SCAN", "program": "our DFT code", "energy_above_hull_meV_per_atom": 59, "magnetic_order": "none"}, "run_times": {"this_property": ["Our DFT code, r²SCAN single point with Bader charges (11 atoms, 440 k-points): 27 s on 16 vCPUs (Intel Xeon)."]}}